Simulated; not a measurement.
{"formula": "Y3Ga5SiO14", "space_group": "P3", "property": "refractive index and optical absorption", "method": {"name": "r²SCAN by independent particles, moved to HSE06's gap, without excitons, local fields, phonons or spin–orbit coupling", "program": "dft", "known_error": "In our tests on 54 crystals with direct gaps over 1.2 eV, it missed the refractive index measured below the gap by 3% on average, while Abbe numbers were about a quarter too high, and absorption near the edge was often only half the measured."}, "notes": ["The remaining notes are on the crystal's structure and ground state.", "The gap in r²SCAN is typically 20 to 30% too narrow, by our tests."], "values": {"refractive_index_at_long_wavelengths": 1.84, "electronic_permittivity": 3.38, "refractive_index_at_589_nm": 1.86, "refractive_index_at_589_nm_by_polarisation": {"across c": 1.86, "along c": 1.88}, "birefringence_at_long_wavelengths": 0.025, "birefringence_at_589_nm": 0.026, "abbe_number": 51, "onset_of_direct_absorption_at_1_per_μm_eV": 5.56, "onset_above_band_gap_eV": 0.1, "onset_of_direct_absorption_at_10_per_μm_eV": 6.47, "direct_absorption_at_589_nm_per_μm": 0, "efficiency_of_an_ideal_solar_cell_0.5_μm_thick_by_direct_absorption_percent": 0.0}, "structure": {"cell": {"a": 7.932, "c": 5.017}, "sites": [["Y", "3d", 0.3152, 0.072, 0], ["Ga", "1a", 0, 0, 0.4573], ["Ga", "1b", "1/3", "2/3", 0.9866], ["Ga", "3d", 0.0937, 0.6643, 0.4845], ["Si", "1c", "2/3", "1/3", 0.5403], ["O", "1a", 0, 0, 0.8141], ["O", "1c", "2/3", "1/3", 0.2181], ["O", "3d", 0.0203, 0.8107, 0.2717], ["O", "3d", 0.1075, 0.5119, 0.2258], ["O", "3d", 0.182, 0.4397, 0.7463], ["O", "3d", 0.4704, 0.3191, 0.6747]], "relaxed_in": "r²SCAN", "starting_structure": "a guess, made by putting other elements into another crystal's structure, and relaxing or resizing it with learned potentials"}, "ground_state": {"method": "r²SCAN", "program": "dft", "energy_above_hull_meV_per_atom": 56, "magnetic_order": "none"}, "notes_on_the_results": {"notes": ["Every transition is moved up by 1.06 eV, which makes the least direct gap 5.48 eV, as in HSE06. The band gap in HSE06 is 5.46 eV, and without phonons nothing is absorbed between the two.", "The transition across r²SCAN's least direct gap, at Γ, is weak: its Kane energy 2|p|²/m is 0.98 eV, as a mean over polarisations (0.00 across c and 2.9 along c). The first transition at that point whose mean Kane energy is 1 eV or more lies 0.07 eV higher.", "The polarisations' onsets lie close together: their spread, from where one reaches 1 per μm to where all do, is 0.06 eV.", "Up to 12 eV, the mean ε₂, smoothed, has a peak of 4.6 at 10.4 eV.", "The onsets share the error of HSE06's gap. In our tests on crystals other than halides to which it gave 4 to 6 eV, HSE06 missed 14 measured band gaps by 0.4 eV on average, nearly always too narrow, and 28 edges of absorption by as much, either way."]}, "run_times": {"this_property": ["HSE06 single point with band energies (23 atoms, 24 k-points, bands at 1 k-point): 38 s on 16 vCPUs (AMD EPYC).", "r²SCAN single point with independent-particle optics, 2 runs (23 atoms, 72 k-points): 37 s (1 k-point for the optics, 53 empty bands) and 9.1 min (78 empty bands) on 4 vCPUs (AMD EPYC).", "Together these used 49 vCPU-minutes."]}}